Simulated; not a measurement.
{"formula": "Zn2WO4", "space_group": "C2/c", "property": "Bader charges", "method": {"name": "r²SCAN+U (U = 3 eV on W), with Bader's analysis of the density", "program": "our DFT code", "known_error": "In our tests on over 100 crystals, our DFT code's and VASP's mean charges of an element differed by 0.01 e in the median, and by about 0.3 e at most, in perchlorates, where our DFT code's match a calculation with all the electrons."}, "notes": ["Sites are numbered by element in the order of the structure's list, and are given only where an element's atoms differ by 0.05 e or more.", "A Bader charge is not an oxidation state: in a salt it's usually smaller, and in an alloy it also counts how the atoms share the space.", "Our own script averages the atoms' charges, and gives any maximum of the density on a bond between two like atoms of a non-metal or metalloid to those atoms.", "The values leave out spin–orbit coupling.", "The remaining notes are on the crystal's structure and ground state.", "In our tests on oxides, the gap in r²SCAN with a U missed measured ones by 0.5 eV on average, and was about as often too wide as too narrow."], "caution": "The crystal's structure or ground state is in some doubt; see the notes after the results.", "structure": {"cell": {"a": 7.931, "b": 10.896, "c": 4.792, "beta": 115.26}, "sites": [["Zn", "8f", 0.1431, 0.1197, 0.4663], ["W", "4e", 0, 0.6028, 0.25], ["O", "8f", 0.1516, 0.4501, 0.1587], ["O", "8f", 0.1515, 0.2948, 0.6766]], "relaxed_in": "r²SCAN+U (U = 3 eV on W)", "starting_structure": "a calculated one from the Open Quantum Materials Database"}, "values": {"mean_charges_e": {"Zn": 0.78, "W": 3.12, "O": -1.17}, "charges_of_unlike_sites_e": {"O1": -1.23, "O2": -1.11}, "mean_basin_volumes_Å3": {"Zn": 16.0, "W": 9.2, "O": 13.1}}, "ground_state": {"method": "r²SCAN+U", "program": "our DFT code", "energy_above_hull_meV_per_atom": 133, "magnetic_order": "none"}, "notes_on_the_results": {"notes": ["The remaining notes are on the crystal's structure and ground state.", "The lowest calculated mixture of competing phases rests on the fitted energy of W, with which that metal's compounds are usually off by 0.1 eV for each of its atoms, and seldom by over 0.3. Alloys and other metal-rich compounds of W are left out in r²SCAN+U, and one of them might lower the mixture."]}, "run_times": {"this_property": ["Our DFT code, r²SCAN+U single point with Bader charges (14 atoms, 200 k-points): 21 s on 4 vCPUs (AMD EPYC)."]}}